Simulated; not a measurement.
{"formula": "InTiTe2", "space_group": "R3m", "property": "Bader charges", "method": {"name": "r²SCAN+rVV10, with Bader's analysis of the density", "program": "our DFT code", "known_error": "In our tests on over 100 crystals, our DFT code's and VASP's mean charges of an element differed by 0.01 e in the median, and by about 0.3 e at most, in perchlorates, where our DFT code's match a calculation with all the electrons."}, "notes": ["A Bader charge is not an oxidation state: in a salt it's usually smaller, and in an alloy it also counts how the atoms share the space.", "Our own script averages the atoms' charges, and gives any maximum of the density on a bond between two like atoms of a non-metal or metalloid to those atoms.", "Electrons between the atoms, as in an electride, count as an atom's unless the density has a maximum there.", "The values leave out spin–orbit coupling.", "The remaining notes are on the crystal's structure and ground state.", "r²SCAN+rVV10 can give a metal moments that are too large, or that the real one lacks, and can choose the wrong order."], "caution": "The crystal's structure or ground state is in some doubt; see the notes after the results.", "structure": {"cell": {"a": 3.936, "c": 24.614}, "sites": [["In", "3a", 0, 0, 0], ["Ti", "3a", 0, 0, 0.1652], ["Te", "3a", 0, 0, 0.5655], ["Te", "3a", 0, 0, 0.7636]], "relaxed_in": "r²SCAN+rVV10", "starting_structure": "a calculated one from the Alexandria database"}, "values": {"mean_charges_e": {"In": 0.52, "Ti": 1.41, "Te": -0.97}, "mean_basin_volumes_Å3": {"In": 27.7, "Ti": 11.8, "Te": 35.3}}, "ground_state": {"method": "r²SCAN+rVV10", "program": "our DFT code", "energy_above_hull_meV_per_atom": 77, "magnetic_order": "antiferromagnetic", "kind_of_order_is_decided_in_this_method": false}, "notes_on_the_results": {"notes": ["The remaining notes are on the crystal's structure and ground state.", "The magnetic order is undecided, since the lowest states are too close to rank with confidence.", "The Ti ions lie on a symmetry axis and, by a rough count from the net moment, may have their d level partly filled, and no run started from a Jahn–Teller distortion that alternates from ion to ion. So r²SCAN+rVV10 could have missed a gap that needs such a distortion, or an order of the orbitals or charges.", "Spin–orbit coupling takes the ground state's density of states at the Fermi level from 0.16 to 0.22 per eV per atom."]}, "run_times": {"this_property": ["Our DFT code, r²SCAN+rVV10 single point with Bader charges (8 atoms, 1,323 k-points, spin-polarised): 39 s on 16 vCPUs (AMD EPYC)."]}}